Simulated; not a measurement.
{"formula": "Ca5MgTe6", "space_group": "C2/m", "property": "spin–orbit splittings at the band edges", "method": {"name": "r²SCAN with spin–orbit coupling", "program": "dft", "known_error": "In our tests on 11 semiconductors with no atom heavier than tellurium, r²SCAN's split-off energies were typically 5% under the measured ones (in Carrier and Wei, arXiv:cond-mat/0403409), while its gaps are usually too narrow, and its spin splittings have had only one test against measurement (Sakano et al., arXiv:1205.3005)."}, "notes": ["The bands, and so the gap, were made self-consistent with spin–orbit coupling, with no atom moved.", "The crystal has an inversion, which with time reversal keeps every level twofold, so no band's spins are split.", "Coordinates of k are in the reciprocal axes of the conventional cell.", "The remaining notes are on the crystal's structure and ground state.", "The gap in r²SCAN+rVV10 is typically 20 to 30% too narrow, by our tests.", "With spin–orbit coupling a gap in r²SCAN+rVV10 is usually too narrow, so it needn't be nearer the real one than the gap without."], "values": {"r²SCAN_gap_without_the_coupling_eV": 2.01, "r²SCAN_gap_with_the_coupling_eV": 1.73, "valence_top_at": "Γ", "conduction_bottom_at": "zone-boundary point k = (0.5, 0.5, −0.5)", "valence_split_off_energy_eV": 0.87, "valence_spin_splitting_meV": 0, "valence_spin_splitting_coefficient_α_eV_Å": 0, "conduction_spin_splitting_meV": 0, "conduction_spin_splitting_coefficient_α_eV_Å": 0}, "structure": {"cell": {"a": 7.693, "b": 13.328, "c": 7.691, "beta": 109.49}, "sites": [["Ca", "2a", 0, 0, 0], ["Ca", "4g", 0, 0.3307, 0], ["Ca", "4h", 0, 0.166, 0.5], ["Mg", "2d", 0, 0.5, 0.5], ["Te", "4i", 0.2592, 0, 0.7438], ["Te", "8j", 0.2425, 0.3384, 0.7435]], "relaxed_in": "r²SCAN+rVV10", "starting_structure": "a calculated one from the Alexandria database"}, "ground_state": {"method": "r²SCAN+rVV10", "program": "dft", "energy_above_hull_meV_per_atom": 21, "magnetic_order": "none"}, "notes_on_the_results": {"notes": ["Without the coupling, the valence edge at Γ has three levels within 12 meV. With it, the second pair of levels there lies 7.3 meV lower than the first, and the third 879 meV lower. That fits one threefold level which the crystal field has split, with a split-off energy of 875 meV, though the levels' orbitals weren't examined.", "Without the coupling, the conduction edge isn't a threefold level that lies clear of the other bands, so it gets no split-off energy."]}, "run_times": {"this_property": ["r²SCAN single point, 2 runs (12 atoms): 12 s (3×3×3 k-mesh) and 20 s (5×5×5 k-mesh) on 4 vCPUs (AMD EPYC).", "r²SCAN single point with band energies (12 atoms, 3×3×3 k-mesh, bands at 73 k-points): 13 s on 16 vCPUs (AMD EPYC).", "r²SCAN single point with band energies, 2 runs (12 atoms, 3×3×3 k-mesh): 17 s (bands at 23 k-points) and 18 s (bands at 32 k-points) on 4 vCPUs (AMD EPYC).", "r²SCAN+SOC single point with band energies (12 atoms, 3×3×3 k-mesh, with a search for the band edges over many further k-points): 17 s on 16 vCPUs (AMD EPYC).", "Together these used 12 vCPU-minutes."]}}